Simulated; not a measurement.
{"formula": "CaLaRh2As2", "space_group": "Imm2", "property": "plasma frequency and Fermi velocity", "method": {"name": "r²SCAN", "program": "The DFT code and BoltzTraP2 26.3.1", "known_error": "In our tests on 28 metals, its plasma frequencies missed the measured ones by 13% in the median and were mostly too high, most of all in the magnets Fe and FeSn, at 1.7 and 2.6 times the measured."}, "notes": ["BoltzTraP2 interpolated the bands from 278 irreducible k-points. The sums over the Fermi surface are at 300 K, without spin–orbit coupling. The plasma frequency is Drude's, unscreened. All electrons are taken to have one mean free path λ, which isn't calculated. Correlations that make electrons heavier are left out."], "structure": {"cell": {"a": 4.193, "b": 4.238, "c": 14.498}, "sites": [["Ca", "2a", 0, 0, 0], ["La", "2b", 0, 0.5, 0.2476], ["Rh", "2a", 0, 0, 0.584], ["Rh", "2b", 0, 0.5, 0.8336], ["As", "2a", 0, 0, 0.4185], ["As", "2b", 0, 0.5, 0.6656]], "relaxed_in": "r²SCAN", "starting_structure": "a calculated one from the Open Quantum Materials Database"}, "values": {"plasma_frequency_eV": 3.11, "rms_fermi_velocity_1e5_m_per_s": 3.8, "resistivity_times_mean_free_path_1e-16_ohm_m2": 20.0, "lowest_plasma_frequency_eV": 2.69, "highest_plasma_frequency_eV": 3.47, "resistivity_times_mean_free_path_along_best_axis_1e-16_ohm_m2": 14.9, "resistivity_times_mean_free_path_along_worst_axis_1e-16_ohm_m2": 30.0}, "ground_state": {"method": "r²SCAN", "program": "dft", "energy_above_hull_meV_per_atom": 24, "magnetic_order": "none"}, "notes_on_the_results": {"notes": ["The plasma frequency is 3.47 eV along a, 3.13 along b and 2.69 along c, with a root mean square of 3.11. On their own k-mesh, these sums have 0.55 states per eV and atom at the Fermi level.", "The resistivity times λ is 14.9 × 10⁻¹⁶ Ω m² along a, 20.2 along b and 30.0 along c, with a harmonic mean of 20.0."]}, "run_times": {"this_property": ["r²SCAN single point with band energies (6 atoms, 336 k-points, bands at 110 k-points): 23 s on 4 vCPUs (AMD EPYC).", "r²SCAN single point with band energies, 2 runs (6 atoms, 336 k-points): 15 s (bands at 278 k-points) and 16 s (bands at 320 k-points) on 16 vCPUs (AMD EPYC).", "BoltzTraP2, band interpolation and Boltzmann transport, 2 runs (6 atoms, 4 bands): 3 s (110 irreducible k-points) and 3 s (278 irreducible k-points) on 4 vCPUs (AMD EPYC).", "Together these used 10 vCPU-minutes."]}}